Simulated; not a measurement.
{"formula": "Cu2Ta4O11", "space_group": "C2/c", "property": "large polarons", "method": {"name": "r²SCAN, by Fröhlich's model and Feynman's solution of it, from the band masses, the Born charges and the vibrations at Γ", "program": "dft", "known_error": "In our tests on six simple semiconductors and halides, the electrons' coupling lay within 20% of the value that follows from measurements in five (listed by Devreese, arXiv:cond-mat/0004497) and was half of it in CuCl (whose measured phonon we took from memory), and holes, edges of d or f bands and compounds of Pb, Bi or Po weren't tested."}, "notes": ["Spin–orbit coupling is left out. Where an edge is made of the levels of Ta, other than s levels, it can change that carrier's mass severalfold, and the other values change with the mass.", "Masses are in electron masses, at the polar phonons' energy from each band edge, and α is the Fröhlich coupling. The model leaves out short-range forces, which can trap a carrier whatever its α.", "Here k is in the reciprocal vectors of the cell that is given.", "The remaining notes are on the crystal's structure and ground state.", "r²SCAN binds monovalent Cu in oxides too weakly against divalent Cu and the metal, by about 0.1 eV for each Cu atom in our test against measurement. So it makes Cu₂O unstable against CuO and Cu, though the real one is stable.", "r²SCAN puts Cu's and Ag's filled d levels too high, so such a compound's gap is typically 0.8 to 1.5 eV too narrow, and can close."], "caution": "Some of these results are doubtful; see the notes after them.", "structure": {"cell": {"a": 10.814, "b": 6.196, "c": 12.961, "beta": 106.21}, "sites": [["Cu", "4a", 0, 0, 0], ["Cu", "4b", 0, 0.5, 0], ["Ta", "4c", 0.25, 0.25, 0], ["Ta", "4e", 0, 0.6013, 0.25], ["Ta", "8f", 0.1814, 0.0568, 0.2515], ["O", "4e", 0, -0.0155, 0.25], ["O", "8f", 0.0813, 0.3669, 0.9078], ["O", "8f", 0.1228, 0.3603, 0.2502], ["O", "8f", 0.1571, 0.2638, 0.7225], ["O", "8f", 0.159, 0.0835, 0.09], ["O", "8f", 0.2351, 0.008, 0.9014]], "relaxed_in": "r²SCAN", "starting_structure": "a calculated one from the Materials Project"}, "values": {"electron_frohlich_coupling": 3.06, "electron_polaron_binding_meV": 195, "electron_polaron_mass_m_e": 3.3, "hole_frohlich_coupling": 2.98, "hole_polaron_binding_meV": 188, "hole_polaron_mass_m_e": 2.9, "mean_longitudinal_polar_phonon_meV": 61}, "ground_state": {"method": "r²SCAN", "program": "dft", "energy_above_hull_meV_per_atom": 34, "magnetic_order": "none"}, "notes_on_the_results": {"notes": ["ε∞ is 5.86 and ε₀ is 63.1, and 1/ε∞ − 1/ε₀, as a mean over directions, is 0.155. The longitudinal polar modes that screen most lie between 22 and 97 meV. One mean stands for them only roughly.", "Electrons, at the zone-boundary point k = (1, 0, 0): the conductivity mass is 1.5, and α uses ⟨√m⟩² = 1.5. Summed over the polar modes, α is 3.06, and with a mean phonon of 61 meV the length √(ħ/2mω) is 6.4 Å. The polaron is bound by 195 meV, and its mass is 3.3. With the band's anisotropy, the coupling adds to the polaron's mass, to first order, as α = 3.59 would in a round band. By direction and band, the masses run from about 0.72 to 3.8 or more, so one mass stands for them only roughly. Another valley at the zone-boundary point k = (0.5, 0.5, −0.5), 0.06 eV further from the gap, is left out.", "Holes, at Γ: the conductivity mass is 1.5, and α uses ⟨√m⟩² = 1.4. Summed over the polar modes, α is 2.98, and with a mean phonon of 61 meV the length √(ħ/2mω) is 6.6 Å. The polaron is bound by 188 meV, and its mass is 2.9.", "Each band within 0.12 eV of an edge is calculated out to 0.4 Å⁻¹ from it, and interpolated smoothly between the calculated directions. The conductivity mass is from the carriers' mean squared speed in those bands, by Boltzmann's weights. Their kT is set to two fifths of the phonons' energy, so that a parabolic band's current would be carried at that energy.", "For the coupling and the range of masses, a band is taken as a parabola in each direction, which understates α and the polaron's mass where it flattens further out. Where it doesn't reach the phonons' energy, the parabola is fitted where it comes nearest to that, and is rough. In the coupling, a split-off band counts by its Boltzmann factor at 300 K, or is left out if it's over 0.04 eV away and flat in some direction. A polaron's mass is the conductivity mass times the factor that Feynman's whole solution gives for the ellipsoid that best fits its band.", "With so narrow a calculated gap, ε∞ and a light band's mass can be far off, and the polarons' values with them."]}, "run_times": {"this_property": ["r²SCAN DFPT Γ-point phonons, permittivity and Born charges with their ground state (34 atoms, 50 k-points, further k-points of its own for the field's response): 4.0 min on 16 vCPUs (AMD EPYC).", "r²SCAN DFPT Γ-point phonons with their ground state (34 atoms, 144 k-points): 12 s on one H100 GPU.", "r²SCAN single point with band energies, 5 runs (34 atoms, 30 k-points): from 8 s (bands at 8 k-points) to 42 s (bands at 105 k-points) on 16 vCPUs (Intel Xeon), summing to 1.8 min.", "r²SCAN single point with band energies (34 atoms, 30 k-points, bands at 1 k-point): 24 s on 4 vCPUs (Intel Xeon).", "Together these used 95 vCPU-minutes and 12 s of an H100."]}}